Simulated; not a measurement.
{"formula": "Cs2MoO4", "space_group": "Pnma", "property": "spin–orbit splittings at the band edges", "method": {"name": "r²SCAN with spin–orbit coupling", "program": "dft", "known_error": "In our tests on 11 semiconductors with no atom heavier than tellurium, r²SCAN's split-off energies were typically 5% under the measured ones (in Carrier and Wei, arXiv:cond-mat/0403409), while its gaps are usually too narrow, and its spin splittings have had only one test against measurement (Sakano et al., arXiv:1205.3005)."}, "notes": ["The bands, and so the gap, were made self-consistent with spin–orbit coupling, with no atom moved.", "The crystal has an inversion, which with time reversal keeps every level twofold, so no band's spins are split.", "The remaining notes are on the crystal's structure and ground state.", "In a wide-gap oxide of Ti, V, Nb, Ta, Mo or W, the gap in r²SCAN is typically 0 to 15% below the measured edge of absorption, by our tests."], "structure": {"cell": {"a": 8.543, "b": 6.539, "c": 11.626}, "sites": [["Cs", "4c", 0.0101, 0.25, 0.2058], ["Cs", "4c", 0.3299, 0.25, 0.9152], ["Mo", "4c", 0.2745, 0.25, 0.5785], ["O", "4c", 0.206, 0.25, 0.4344], ["O", "4c", 0.4811, 0.25, 0.5811], ["O", "8d", 0.2028, 0.0281, 0.6482]], "relaxed_in": "r²SCAN", "starting_structure": "a calculated one from the Materials Project"}, "values": {"r²SCAN_gap_without_the_coupling_eV": 5.09, "r²SCAN_gap_with_the_coupling_eV": 5.09, "valence_top_at": "Γ", "conduction_bottom_at": "Γ", "valence_spin_splitting_meV": 0, "valence_spin_splitting_coefficient_α_eV_Å": 0, "conduction_spin_splitting_meV": 0, "conduction_spin_splitting_coefficient_α_eV_Å": 0}, "ground_state": {"method": "r²SCAN", "program": "dft", "energy_above_hull_meV_per_atom": 0, "magnetic_order": "none"}, "notes_on_the_results": {"notes": ["Without the coupling, neither edge is a threefold level that lies clear of the other bands, so no split-off energy is given."]}, "run_times": {"this_property": ["r²SCAN+SOC single point with band energies (28 atoms, 18 k-points, with a search for the band edges over many further k-points): 29 s on 16 vCPUs (AMD EPYC)."]}}